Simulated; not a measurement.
{"formula": "LaMg5Ge2", "space_group": "Immm", "property": "Bader charges", "method": {"name": "r²SCAN, with Bader's analysis of the density", "program": "our DFT code", "known_error": "In our tests on over 100 crystals, our DFT code's and VASP's mean charges of an element differed by 0.01 e in the median, and by about 0.3 e at most, in perchlorates, where our DFT code's match a calculation with all the electrons."}, "notes": ["A Bader charge is not an oxidation state: in a salt it's usually smaller, and in an alloy it also counts how the atoms share the space.", "Our own script averages the atoms' charges, and gives any maximum of the density on a bond between two like atoms of a non-metal or metalloid to those atoms.", "Electrons between the atoms, as in an electride, count as an atom's unless the density has a maximum there."], "caution": "Some of these results are doubtful; see the notes after them.", "values": {"mean_charges_e": {"La": 1.33, "Mg": null, "Ge": -3.14}, "mean_basin_volumes_Å3": {"La": 27.1, "Mg": 9.8, "Ge": 45.6}, "electrons_outside_the_atoms_per_formula_unit": null}, "structure": {"cell": {"a": 4.254, "b": 8.309, "c": 10.281}, "sites": [["La", "2a", 0, 0, 0], ["Mg", "2d", 0.5, 0, 0.5], ["Mg", "8l", 0, 0.1835, 0.3475], ["Ge", "4j", 0.5, 0, 0.2321]], "relaxed_in": "r²SCAN", "starting_structure": "a calculated one from the Alexandria database"}, "ground_state": {"method": "r²SCAN", "program": "our DFT code", "energy_above_hull_meV_per_atom": 60, "magnetic_order": "none"}, "notes_on_the_results": {"notes": ["The density has maxima away from the nuclei, whose 1.38 electrons per formula unit belong to no atom.", "Some are so faint that a small change of the density could remove them. Mg has +1.26 e with them and about +0.99 without, so its charge is not settled.", "The basins leave out 8% of the cell, where the density is under 0.001 electrons per bohr³ or belongs to no atom."]}, "run_times": {"this_property": ["Our DFT code, r²SCAN single point with Bader charges (8 atoms, 540 k-points): 22 s on 4 vCPUs (AMD EPYC)."]}}